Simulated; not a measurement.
{"formula": "CsAmCdPo3", "space_group": "Cmcm", "property": "orbital make-up of the electronic states", "method": {"name": "r²SCAN+rVV10, with Löwdin's projections of the states", "program": "our DFT code", "known_error": "In our tests on 61 crystals, our DFT code and VASP agreed within 0.05 eV on a centre and 1 point on a share nine times in ten, but another choice of orbitals often changes a share by 10 to 60% of itself, and typically moves a centre by 0.1 eV, or by 0.3 for an early metal's d and 0.7 for a metal's p."}, "notes": ["Our DFT code projects the states on free atoms' orbitals, made orthogonal by Löwdin's method, and our own script averages over energy, so counts and shares are approximate.", "A shell's centre is the mean energy of the middle 80% of its filled states, over all its element's atoms, and its marks are the means around their 10% and 90% points. Its count includes its share of the bonds, so a formally empty shell has one too.", "In our tests against measurement (in arXiv:1505.05245 and arXiv:2007.11150), r²SCAN put the d states of Zn and Cd 1.6 to 3.2 eV too high.", "Energies are from the Fermi level, and states are counted down to −12 eV, or −17 for Cs 5p, Am 6d, Cd 4d and Po 6p. A shell may have gaps between its marks, so its centre is a mean and needn't be a level. Weight in a distant band can pull a mark far out, and the centre too.", "In reality the 5f states of Am are much changed by spin–orbit coupling and by correlation, which are left out, so their figures are only a rough guide.", "Densities of states are of both spins, and are converged to about 5%, except beside narrow peaks and in dips. Those at the Fermi level are averaged over about 0.1 eV, so beside a steep edge they take in its tail.", "The empty d shell of Cs isn't projected on, though those of Ca, Sr and Ba are. So the other atoms' figures take in part of that weight, and can read up to about a fifth higher than they would beside one of those three.", "The rest of the states lies in shells that aren't named, such as most elements' outer s, or in no orbital, as between the atoms. Most metals' empty p shells aren't projected on, so their neighbours' counts and shares take in part of that weight.", "The d shell of Am is wide enough to take in part of the neighbours' states, so its weight in the filled states and at the Fermi level can be too high.", "These states are calculated without spin–orbit coupling, which would split Cs 5p and Po 6p.", "The remaining notes are on the crystal's structure and ground state.", "Nearly all the compounds of Am and Po from which the hull is built are copies of like elements' compounds, so a missing competing phase is likelier than usual.", "A partly filled 5f shell has several states in r²SCAN, and a calculation can end in one that is up to 0.1 eV per atom above the lowest, with another gap and another ranking of the magnetic orders. In our tests, r²SCAN's volumes for metals with moments on americium ran from 4 to 15% too large. In our tests against measurement, r²SCAN bound trivalent americium too weakly, by about 0.8 eV for each Am atom, and tetravalent by 0.4. So it can make americium divalent where it really isn't.", "The ground state's moments on americium are the spins alone, without the orbital moments that spin–orbit coupling brings. In trivalent americium, the usual kind, the orbital moment cancels the spin, so americium may really have no moment.", "DFT can miss strong correlation in the 5f bands of americium, so the real states at the Fermi level may be quite different.", "r²SCAN+rVV10 can give a metal moments that are too large, or that the real one lacks, and can choose the wrong order."], "caution": "The crystal's structure or ground state is in some doubt; see the notes after the results.", "structure": {"cell": {"a": 4.662, "b": 16.841, "c": 12.205}, "sites": [["Cs", "4c", 0, 0.2505, 0.25], ["Am", "4a", 0, 0, 0], ["Cd", "4c", 0, 0.541, 0.25], ["Po", "4c", 0, 0.9328, 0.25], ["Po", "8f", 0, 0.3698, 0.5471]], "relaxed_in": "r²SCAN+rVV10", "starting_structure": "a guess, made by putting other elements into another crystal's structure, with its cell estimated from like compounds, by learned potentials and a fit to DFT's volumes"}, "values": {"filled_shells": {"Cs 5p": {"electrons_per_atom": 6.0, "centre_eV": -8.86, "lower_mark_eV": -9.0, "upper_mark_eV": -8.7}, "Am 6d": {"electrons_per_atom": 2.0, "centre_eV": -3.31, "lower_mark_eV": -12.4, "upper_mark_eV": -1.1}, "Am 5f": {"electrons_per_atom": 6.6, "centre_eV": -0.66, "lower_mark_eV": -1.3, "upper_mark_eV": -0.3}, "Cd 4d": {"electrons_per_atom": 10.0, "centre_eV": -8.68, "lower_mark_eV": -8.8, "upper_mark_eV": -8.6}, "Po 6p": {"electrons_per_atom": 4.6, "centre_eV": -1.75, "lower_mark_eV": -3.5, "upper_mark_eV": -0.8}}, "states_at_the_fermi_level_per_eV_per_atom": 0.43, "mean_states_per_eV_per_atom_in_ranges_from_the_fermi_level": {"−1.5 to 0 eV": 1.46, "−0.3 to 0 eV": 0.61, "0 to 0.3 eV": 0.41, "0 to 1.5 eV": 0.11}, "shares_at_the_fermi_level_percent": {"Am 5f": 57, "Po 6p": 37, "Am 6d": 3, "the rest": 3}, "states_at_the_fermi_level_per_eV_per_atom_of_its_element": {"Am 6d": 0.073, "Am 5f": 1.49, "Cd 4d": 0.007, "Po 6p": 0.32}}, "ground_state": {"method": "r²SCAN+rVV10", "program": "our DFT code", "energy_above_hull_meV_per_atom": 0, "magnetic_order": "antiferromagnetic", "kind_of_order_is_decided_in_this_method": false}, "notes_on_the_results": {"notes": ["Within 1.5 eV of the Fermi level the density of states, per eV and atom and averaged over about 0.1 eV, is highest (2.74) at −0.55 eV. It stays above half of that from −0.83 to −0.43 eV. Unaveraged, it is under 0.002, as in a gap or a very light band, from about +0.63 to +1.53 eV.", "The remaining notes are on the crystal's structure and ground state.", "The magnetic order is undecided, since the lowest states are too close to rank with confidence.", "Spin–orbit coupling takes the ground state's density of states at the Fermi level from 0.43 to 0.55 per eV per atom."]}, "run_times": {"this_property": ["Our DFT code, r²SCAN+rVV10 single point with density of states (24 atoms, 72 k-points, 336-point k-mesh for the density of states, spin-polarised): 6.8 min on 16 vCPUs (Intel Xeon)."]}}